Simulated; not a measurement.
{"formula": "Y3Mg3Ir2Zn", "space_group": "P-62m", "property": "Mössbauer parameters", "of": {"nucleus": "193Ir"}, "method": {"name": "r²SCAN", "program": "dft", "known_error": "These runs use's own PAW data, which differ from the ground state's."}, "notes": ["Spin–orbit coupling is left out, which can move the gradients at and beside Ir. In our tests it moved some heavy elements' by next to nothing, and Bi's in Bi₂Se₃ by over half."], "structure": {"cell": {"a": 7.344, "c": 4.041}, "sites": [["Y", "3f", 0.4205, 0, 0], ["Mg", "3g", 0.7508, 0, 0.5], ["Ir", "2d", "1/3", "2/3", 0.5], ["Zn", "1a", 0, 0, 0]], "relaxed_in": "r²SCAN", "starting_structure": "a calculated one from the Open Quantum Materials Database"}, "values": {"sites": {"Ir": {"isomer_shift_mm_per_s": 2.02, "quadrupole_splitting_mm_per_s": 2.31, "Vzz_1e21_V_per_m2": 15.0, "asymmetry": 0, "Vzz_axis": "along c"}}}, "ground_state": {"method": "r²SCAN", "program": "dft", "energy_above_hull_meV_per_atom": 26, "magnetic_order": "none"}, "notes_on_the_results": {"notes": ["The parameters are for atoms at rest. Velocities are for the γ ray of 73 keV. The splitting has the sign of eQVzz, for the ground level's tabulated quadrupole moment Q of +751 mb (Stone, IAEA, INDC(NDS)-0833, 2021).", "By Löwdin's projections in the DFT code, Ir's d orbitals hold 8.39 electrons, and dxy + dx²−y² − (dxz + dyz)/2 − dz² is +0.02, with z along the axis of Vzz. These counts move charge from anions to cations, so they compare only between sites with like neighbours, and to about 0.03 electron. A positive imbalance makes Vzz more positive, but uneven p orbitals, which aren't counted, often outweigh it.", "The isomer shift is against Ir metal, from the density at the nucleus by a straight line that is fitted to the measured shifts of 7 sites. So few sites make the known error itself unsure, and five of them are complex ions, which we calculated in salts of our own choice."]}, "run_times": {"this_property": ["r²SCAN single point with electric field gradients (9 atoms, 2,420 k-points): 2.3 min on 4 vCPUs (Intel Xeon).", "r²SCAN single point with electric field gradients on a coarser k-mesh as a check (9 atoms, 1,296 k-points): 74 s on 4 vCPUs (Intel Xeon).", "r²SCAN single point (9 atoms, 588 k-points): 29 s on 4 vCPUs (AMD EPYC).", "Together these used 16 vCPU-minutes."]}}